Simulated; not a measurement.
{"formula": "GaS", "space_group": "P6_3/mmc", "property": "doping limits", "method": {"name": "r²SCAN+rVV10 supercells of the charged native defects, at one k-point, corrected for their size, and set against HSE06's band edges", "program": "VASP 6.6.1, with our DFT code for the band edges and the permittivity, and pydefect 0.10.1 for the correction", "known_error": "Where two crystals' limits differed by 0.75 eV or more, the one with the lower value had reached the higher measured carrier density in 26 of 26 p-type pairs, mostly against three oxides, and 36 of 47 n-type ones, and in wide gaps the limits can be too hopeful by 0.7 eV or more."}, "notes": ["The limits are from vacancies of Ga and S; the vacancy of a whole Ga₂ group; interstitial Ga and S; the antisites Ga on S and S on Ga. Net charges are in brackets, with any spin. The elements' usual charges are no guide here, so each is taken with its electrons paired at growing charges of both signs, up to one that is too great for it, and beyond 4 only as far as its ions' full charges lead. Unpaired electrons are tried where one of those states has a level for them. A listed state needn't be the defect's stable one anywhere in the gap, and at a high charge may include carriers that the host traps beside it. A defect that rebuilds its bonds in a way that wasn't calculated may cost less, which would make a limit too hopeful. No group was calculated as an interstitial. The supercell has 56 atoms, and its images lie 9.5 Å apart. There, at one mean-value k-point, away from Γ, VASP relaxed 90 defect structures with PBEsol, and then, with r²SCAN+rVV10, each defect's best at each charge that it held. A relaxation stops, often at its first step in the second functional, once it is predicted to gain under 4 meV more in the first or 8 meV in the second, and that gain is counted. One that runs out of steps may have up to 50 meV left. The size correction (after Kumagai and Oba) uses a static permittivity of 5.4 to 9.5 by axis.", "A limit is the Fermi level at which the first of these native defects costs nothing, and says nothing of whether a dopant dissolves or is shallow.", "The remaining notes are on the crystal's structure and ground state.", "The gap in r²SCAN+rVV10 is typically 20 to 30% too narrow, by our tests."], "values": {"host_band_gap_eV": 2.4, "p_type_limit_above_valence_band_eV": -0.05, "n_type_limit_below_conduction_band_eV": -0.26, "growth_for_these_limits": "the best for each doping"}, "structure": {"cell": {"a": 3.581, "c": 15.507}, "sites": [["Ga", "4e", 0, 0, 0.1714], ["S", "4f", "1/3", "2/3", 0.1024]], "relaxed_in": "r²SCAN+rVV10", "starting_structure": "a calculated one from the Materials Project"}, "ground_state": {"method": "r²SCAN+rVV10", "program": "our DFT code", "energy_above_hull_meV_per_atom": 0, "magnetic_order": "none"}, "notes_on_the_results": {"notes": ["Aligned by the mean electrostatic potential, HSE06's valence-band top lies 0.28 eV below r²SCAN+rVV10's, and its conduction-band bottom 0.21 eV above r²SCAN+rVV10's, whose gap is 1.91 eV with the supercell's settings. The chemical potentials are bounded by the crystal's competing phases, calculated in our DFT code with r²SCAN+rVV10 at 0 K. Any lower form of its own formula is ignored.", "p-type limit: −0.05 eV, counted from the valence-band top into the gap, and so inside the band. Only with the Fermi level there would interstitial Ga (3+) cost nothing. In a gap this wide, the error in that edge leaves it open whether p-type doping is hindered. This is in the growth that favours p-type doping most, with chemical potentials, counted from the elements at 0 K, of −0.61 eV for Ga and −0.94 eV for S, in equilibrium with solid Ga₇S₁₀ (structure by analogy). The limit depends on how stable solid Ga₇S₁₀ really is, for which only a predicted structure was used.", "In that growth, with the Fermi level at the valence-band top, the formation energies, in the order in which the donors would pin it, are 0.16 eV for interstitial Ga (3+), 0.69 eV for interstitial Ga (2+, spin 1/2), 2.16 eV for Ga on S (3+), 2.21 eV for interstitial S (2+), 4.67 eV for interstitial S (4+), 1.24 eV for interstitial Ga (+), 2.53 eV for Ga on S (2+, spin 1/2), 2.91 eV for the S vacancy (2+), 2.43 eV for the S vacancy (+, spin 1/2), 2.72 eV for interstitial S (+, spin 1/2), 3.02 eV for Ga on S (+), 3.45 eV for the Ga vacancy (+) and 3.48 eV for S on Ga (+). Where a defect costs more at a greater charge, by these energies it never takes that charge with the Fermi level in the gap. Interstitial Ga (3+) has 6 S at 2.56 Å and 2 Ga at 3.01 Å.", "n-type limit: −0.26 eV, counted from the conduction-band bottom into the gap, and so inside the band. Only with the Fermi level there would the Ga vacancy (3−) and Ga on S (3−) cost nothing. In a gap this wide, the error in that edge leaves it open whether n-type doping is hindered. This is in the growth that favours n-type doping most, with chemical potentials, counted from the elements at 0 K, of −0.19 eV for Ga and −1.36 eV for S.", "In that growth, with the Fermi level at the conduction-band bottom, the formation energies, in the order in which the acceptors would pin it, are 0.77 eV for the Ga vacancy (3−), 0.77 eV for Ga on S (3−), 0.69 eV for the S vacancy (2−), 1.91 eV for the Ga₂ vacancy (4−), 1.63 eV for S on Ga (3−), 1.15 eV for the Ga vacancy (2−, spin 1/2), 1.17 eV for Ga on S (2−, spin 1/2), 2.44 eV for the Ga₂ vacancy (3−, spin 1/2), 1.91 eV for interstitial S (2−), 1.01 eV for the S vacancy (−, spin 1/2), 2.12 eV for S on Ga (2−, spin 1/2), 3.40 eV for interstitial Ga (3−), 1.24 eV for the Ga vacancy (−), 1.36 eV for Ga on S (−), 2.74 eV for the Ga₂ vacancy (2−), 3.39 eV for interstitial Ga (2−, spin 1/2), 2.20 eV for interstitial S (−, spin 1/2), 2.53 eV for S on Ga (−), 3.15 eV for interstitial Ga (−) and 4.14 eV for the Ga₂ vacancy (−, spin 1/2). Where a defect costs more at a greater charge, by these energies it never takes that charge with the Fermi level in the gap. Around the Ga vacancy (3−), its 3 nearest S (at first 2.33 Å away) move by under 0.05 Å on average, and its nearest Ga (at first 2.44 Å away) moves about 0.6 Å inwards.", "HSE06 often falls short in a gap this wide. DD-RSH-CAM, a hybrid whose exact exchange follows the crystal's screening in r²SCAN, puts the band edges 2.8 eV apart, by our DFT code and without spin–orbit coupling. With its edges in place of HSE06's, the same defects would give a p-type limit of 0.14 eV and an n-type limit of −0.07 eV. In our tests on four oxides and nitrides, published n-type limits lay within about 0.2 eV of DD-RSH-CAM's, and three p-type ones between the two hybrids'.", "The Ga vacancy (3+), the Ga vacancy (2+), the S vacancy (4+), the S vacancy (3+), the Ga₂ vacancy (2+), the Ga₂ vacancy (+), interstitial S (3+), Ga on S (5+), Ga on S (4+), S on Ga (3+) and S on Ga (2+) are left out, since each doesn't hold that charge here, and takes electrons from the valence band or from distant atoms. The S vacancy (4−), the S vacancy (3−), the Ga₂ vacancy (6−), the Ga₂ vacancy (5−), interstitial S (4−), interstitial S (3−), S on Ga (5−) and S on Ga (4−) are left out, since each doesn't hold that charge here, and gives electrons to the conduction band or to distant atoms. Whether a defect holds a charge was tested only in PBEsol or r²SCAN, so a state that is left out might be held with the Fermi level between r²SCAN's band edge and HSE06's. Both limits lie beyond r²SCAN's own band edges, so such a state could pin the Fermi level sooner. A hole or an electron in a wide orbital that is made of a band's own states is taken to move with that band's edge from r²SCAN to HSE06. The formation energies above include that change, which is 0.57 eV for the Ga vacancy (+), 0.57 eV for the S vacancy (2+), 0.28 eV for the S vacancy (+, spin 1/2), 0.57 eV for interstitial S (4+) and 0.41 eV for interstitial Ga (−)."]}, "run_times": {"this_property": ["Our DFT code, r²SCAN single point, 2 runs (8 atoms): 4 s (98 k-points) and 6 s (363 k-points) on 4 vCPUs (Intel Xeon 6975P-C).", "Our DFT code, r²SCAN single point with band energies, 5 runs (8 atoms): from 4 s (98 k-points, bands at 17 k-points) to 8 s (98 k-points, bands at 15 k-points) on 4 vCPUs, summing to 27 s.", "Our DFT code, HSE06 single point with band energies, 2 runs (8 atoms, 98 k-points): 15 s (bands at 1 k-point) and 34 s (bands at 2 k-points) on 16 vCPUs.", "Our DFT code, r²SCAN DFPT Γ-point phonons, permittivity and Born charges with their ground state (8 atoms, 128 k-points, 128-point k-mesh for the density and further k-points of its own for the field's response): 15 s on 16 vCPUs (AMD EPYC).", "pydefect, finite-size charge corrections, 124 runs: 1 to 4 s each on 4 vCPUs, summing to 4.8 min.", "Our DFT code, r²SCAN DFPT permittivity and Born charges with their ground state (8 atoms, 128 k-points, 128-point k-mesh for the density and further k-points of its own for the field's response): 19 s on 16 vCPUs (AMD EPYC).", "Our DFT code, RPA@r²SCAN dielectric matrix at one q-point with its ground state (8 atoms, 9 k-points, 718 empty bands, 150 eV screening cutoff): 8 s on 16 vCPUs (AMD EPYC).", "Our DFT code, DD-RSH-CAM single point (8 atoms, 98 k-points): 24 s on 16 vCPUs (AMD EPYC).", "Our DFT code, DD-RSH-CAM's screened stand-in single point with band energies, 2 runs (8 atoms, 98 k-points): 24 s (bands at 1 k-point) and 41 s (bands at 2 k-points) on 16 vCPUs (AMD EPYC).", "Its runs, timed or not, include those on the perfect crystal, and any on an element, but not those behind its hull of competing phases."]}}